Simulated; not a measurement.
{"formula": "Ca5Al2P6", "space_group": "Pbam", "property": "point defect", "of": {"defect": "Si on P's site", "site": ["P", "4h", 0.0139, 0.4121, 0.5]}, "method": {"name": "r²SCAN supercell at one k-point, searched from several starting structures in PBEsol, corrected for its size, and set against HSE06's band edges", "program": "VASP 6.6.1, with our DFT code for the band edges and the permittivity, and pydefect 0.10.1 for the correction", "known_error": "Twenty-four acceptors' levels were 0.26 eV from measured ones on average, and mostly too deep; formation energies were 0.5 eV off for Schottky and Frenkel pairs, nearly all in halides, and a like calculation of neutral oxygen vacancies was 0.8 eV off."}, "caution": "Some of these results are doubtful; see the notes after them.", "structure": {"cell": {"a": 11.111, "b": 12.765, "c": 4.026}, "sites": [["Ca", "2a", 0, 0, 0], ["Ca", "4g", 0.0891, 0.2536, 0], ["Ca", "4g", 0.1782, 0.5101, 0], ["Al", "4h", 0.1707, 0.7115, 0.5], ["P", "4g", 0.1592, 0.8134, 0], ["P", "4h", 0.0139, 0.4121, 0.5], ["P", "4h", 0.1594, 0.1008, 0.5]], "relaxed_in": "r²SCAN", "starting_structure": "a calculated one from the Alexandria database"}, "values": {"host_band_gap_eV": 1.19, "stable_charges": [1, 0, -1], "transition_levels": [{"charges": "+1/0", "above_valence_band_eV": 0.2, "below_conduction_band_eV": 0.99}, {"charges": "0/-1", "above_valence_band_eV": 0.69, "below_conduction_band_eV": 0.51}], "formation_energy_with_fermi_level_at_valence_band_top_eV": {"+1": 1.62, "0": 1.82, "-1": 2.5}, "formation_energy_with_fermi_level_in_mid_gap_eV": 1.82, "growth_for_these_energies": {"favours_the_defect": "most", "chemical_potentials_from_elements_at_0_K_eV": {"Si": -0.79, "P": -0.57}, "in_equilibrium_with": ["the phases into which the crystal would decompose, in its place", "solid CaP from the Materials Project", "solid Ca₃Al₂P₄ from the Materials Project", "solid Ca₃AlP₃ (structure by analogy)", "solid Ca₄SiP₄ from the Materials Project"]}, "unpaired_electrons": {"+1": 0, "0": 1, "-1": 0}, "capture_of_a_carrier": {"charge_before": -1, "captures": "hole", "zero_phonon_line_eV": 0.69, "relaxation_energy_eV": 0.22, "mean_phonon_energy_meV": 37, "huang_rhys_factor": 6.0, "classical_barrier_to_nonradiative_capture_eV": 0.24, "emission_peak_if_radiative_eV": 0.46, "emission_width_at_300_K_eV": 0.27}}, "ground_state": {"method": "r²SCAN", "program": "our DFT code", "energy_above_hull_meV_per_atom": 12, "magnetic_order": "none"}, "notes_on_the_results": {"notes": ["Charges from +1 to −1 were calculated, in a supercell of 78 atoms whose images lie 11.1 Å apart. There, at one mean-value k-point, away from Γ, VASP relaxed ten defect structures with PBEsol, and then, with r²SCAN, the best at each charge that the defect held. A relaxation stops, often at its first step in the second functional, once it is predicted to gain under 4 meV more in the first or 8 meV in the second, and that gain is counted. One that runs out of steps may have up to 50 meV left. The size correction (after Kumagai and Oba) uses a static permittivity of 14.8 to 16.6 by axis. Of three sites it is on the one that is lowest at a charge of −1, by 0.71 and 1.08 eV in PBEsol. Its other charges were started only there, and on another site its levels may differ.", "Aligned by the mean electrostatic potential, HSE06's valence-band top lies 0.26 eV below r²SCAN's, and its conduction-band bottom 0.13 eV above r²SCAN's, whose gap is 0.81 eV with the supercell's settings. Unless it is said below, a deep level stays put while those edges move, so its depth changes by that edge's shift.", "At a charge of −1, it has 1 P at 2.32 Å and 1 Al at 2.57 Å, where P had 1 P at 2.26 Å and 1 Al at 2.59 Å. At a charge of 0, with one unpaired electron and 45% of the atoms' spin on one Si and one P, it has 1 P at 2.27 Å and 1 Al at 2.60 Å, where P had 1 P at 2.26 Å and 1 Al at 2.59 Å. At a charge of +1, it has 1 P at 2.22 Å and 1 Al at 2.62 Å, where P had 1 P at 2.26 Å and 1 Al at 2.59 Å.", "These energies put the crystal 12 meV per atom above its competing phases of other formulas, which is within the functional's error, so it is taken as level with them, which narrows the chemical potentials' range or fixes them.", "At a charge of −1 the defect can capture a hole from the valence-band top, which frees 0.69 eV. The atoms then move, by 1.1 amu^½ Å in mass-weighted distance, and give 0.22 eV to phonons, so the emission peaks at 0.46 eV. Of that relaxation, 0.09 eV is the correction for the cell's size, mostly for the ions' polarisation beyond it. The motion and its forces are only those within the cell. By the forces that set off that motion, the phonons' mean energy is 37 meV, and so the Huang–Rhys factor is 6.0. That makes the band 0.21 eV wide at half its height in the cold, and 0.27 eV at 300 K. The two states' parabolas cross 0.24 eV up, which is the classical barrier to capture without light. Any error in HSE06's gap passes into these energies. Stiff modes rule the phonons' mean energy, so the Huang–Rhys factor is a lower bound. In our tests in GaN, this method's emission peaks were 0.15 to 0.9 eV too low.", "The level (+1/0) lies inside r²SCAN's own valence band, and would leave the gap if it moved with that edge to HSE06's. Only the nearest neighbours are listed, so longer bonds may be left out.", "The remaining notes are on the crystal's structure and ground state.", "At its size, the gap in r²SCAN is typically 20 to 40% too narrow, by our tests, and can be under half the real one."]}, "run_times": {"this_property": ["Our DFT code, r²SCAN single point (26 atoms, 20 k-points): 8 s on 4 vCPUs (AMD EPYC).", "Our DFT code, HSE06 single point with band energies (26 atoms, 32 k-points, bands at 2 k-points): 3.2 min on 32 vCPUs (AMD EPYC).", "Our DFT code, r²SCAN single point with band energies (26 atoms, 63 k-points, bands at 4 k-points): 7 s on 16 vCPUs (AMD EPYC).", "Our DFT code, r²SCAN DFPT Γ-point phonons, permittivity and Born charges with their ground state (26 atoms, 48 k-points, 144-point k-mesh for the density and further k-points of its own for the field's response): 5.3 min on 16 vCPUs (AMD EPYC).", "pydefect, finite-size charge corrections, 25 runs: 2 to 3 s each on 4 vCPUs (AMD EPYC), summing to 59 s.", "Its runs, timed or not, include those on the perfect crystal, and any on an element, but not those behind its hull of competing phases."]}}